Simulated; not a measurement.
{"formula": "CrN", "space_group": "Fm-3m", "property": "the band gap in LAK, TASK, mTASK or HLE17, semilocal stand-ins for a hybrid", "method": {"name": "a meta-GGA made for gaps, starting from the crystal as relaxed in r²SCAN", "program": "VASP 6.6.1", "settings": {"functional": "LAK"}, "run_in": "LAK", "in_general": "Each meta-GGA is self-consistent on the ground state's structure and magnetic order, without spin–orbit coupling. In our tests against measured gaps, mean errors for s–p semiconductors and wide-gap insulators were: TASK +0.1 and −0.5 eV, mTASK +0.4 and +0.5, LAK −0.2 and −2.4, HLE17 −0.3 and −1.7, and r²SCAN −0.6 and −2.5. All were low for oxides with empty d shells, and TASK averaged −0.7 in oxides and fluorides. VASP gives the levels, and our own scripts find the band edges. Any check in GPAW calls Libxc through a wrapper of our own for LAK and HLE17, and makes some of its PAW files afresh."}, "structure": {"cell": {"a": 4.142}, "sites": [["Cr", "4a", 0, 0, 0], ["N", "4b", 0.5, 0.5, 0.5]], "relaxed_in": "r²SCAN", "starting_structure": "a measured one from the Crystallography Open Database"}, "values": {"band_gap_in_LAK_in_eV": 0.69, "excess_of_the_least_direct_gap_over_the_band_gap_in_LAK_in_eV": 0.36}, "notes_on_the_results": {"notes": ["Band gap in LAK, by VASP, on the structure and in the magnetic order that r²SCAN gave: 0.69 eV, indirect. The least direct gap is 1.05 eV. That is in the zone of the magnetic cell, which is 4 times as large as the crystal's primitive cell and folds its bands.", "Band gap in r²SCAN itself, by our DFT code in the ground state: 0.28 eV, indirect.", "Moments within atomic spheres in LAK: Cr 2.36 μB (r²SCAN has 2.33)."]}, "run_times": {"this_calculation": ["VASP, LAK ground state and band-edge search, including its r²SCAN start (8 atoms, 240 k-points, spin-polarised): 4.5 min on 16 vCPUs (AMD EPYC)."]}}